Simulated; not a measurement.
{"formula": "NpOBr", "space_group": "R-3m", "property": "altermagnetism and spin splitting", "method": {"name": "r²SCAN+rVV10", "program": "dft", "known_error": "Its classing of a given order agreed with a second analysis for all 137 antiferromagnets in our tests, so it is as sure as the calculated order and structure."}, "notes": ["These values belong to the calculated collinear order, which may well not be the real one, and another order would have others.", "The values leave out spin–orbit coupling.", "The remaining notes are on the crystal's structure and ground state.", "A partly filled 5f shell has several states in r²SCAN, and a calculation can end in one that is up to 0.1 eV per atom above the lowest, with another gap and another ranking of the magnetic orders.", "The moments on neptunium are the spins alone, without the orbital moment, which opposes the spin and is usually as large or larger. The real moments on neptunium, and their order, may be quite different, or they may vanish.", "r²SCAN puts the filled 5f levels of neptunium too high and the empty ones too low, so the real gap may be much wider than r²SCAN's, as it was by 1.5 to 2 eV in our tests of three dioxides.", "With spin–orbit coupling a gap in r²SCAN+rVV10 is usually too narrow, so it needn't be nearer the real one than the gap without.", "r²SCAN+rVV10 can choose the wrong magnetic order, or give one to a crystal that really has none."], "caution": "The crystal's structure or ground state is in some doubt; see the notes after the results.", "structure": {"cell": {"a": 3.952, "c": 30.331}, "sites": [["Np", "6c", 0, 0, 0.216], ["O", "6c", 0, 0, 0.1377], ["Br", "6c", 0, 0, 0.3851]], "relaxed_in": "r²SCAN+rVV10", "starting_structure": "a calculated one from the Alexandria database"}, "values": {"is_altermagnet": false, "largest_spin_moment_within_a_sphere_μB": 3.3}, "ground_state": {"method": "r²SCAN+rVV10", "program": "dft", "energy_above_hull_meV_per_atom": 68, "magnetic_order": "antiferromagnetic"}, "notes_on_the_results": {"notes": ["In the calculated order, spins are opposed in 2/3 of the Np–Np pairs at 3.76 Å and in 2/3 at 3.95 Å. The real crystal's pattern can be another.", "It isn't an altermagnet, since a translation takes one spin's atoms to the other's, which makes the two spins' bands the same at every k-point. None of the orders that were searched is one.", "The remaining notes are on the crystal's structure and ground state.", "The crystal lies 68 meV per atom above another structure of this formula, one built by analogy with a form of PuOBr, in space group P4/nmm.", "In its magnetic order, a distortion strains the crystal by up to 0.5% and shifts atoms by up to 0.03 Å, which is averaged out in the structure that is given."]}}